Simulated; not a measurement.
{"step": "Si(CH3)(OC(CH3)(CHC(CH3)(O)))* → SiOC(CH3)(CHC(CH3)(O))* + CH3*", "face": "Cu(111)", "about": "Part of a network of reactions for the thermal atomic layer deposition of Cu on itself. The slab was cut from the crystal at rev-vdW-DF2's lattice (a = 3.608 Å), and is 6.2 Å thick, with its lowest 50% of atoms held. In rev-vdW-DF2's tests of this slab with Cl, CO and an adatom, a finer k-mesh than the energies' moved an energy of adsorption by up to 0.02 eV (1.4%), a wider cell (where the site was the same) by 0.03 eV (2.2%), and more held layers by 0.04 eV (3.0%), where the percentages are of those energies' mean size.", "method": "Plane-wave PAW DFT in our DFT code. rev-vdW-DF2 made the structures and vibrations, from starts that learned potentials proposed, and r²SCAN+rVV10, optB88-vdW and RPBE are single points on those structures. optB88-vdW is close kin to rev-vdW-DF2, so their agreement shows little, and RPBE has no dispersion, so it binds large fragments too weakly. A star marks what is adsorbed. Each fragment is alone in its cell on a clean face, where a film that grows is crowded and rough. Energies are electronic, with no zero-point energy unless they say so. The slab is Cu64, with its lowest 32 atoms held, in a cell of 0.90 nm² by 25 Å, with a dipole correction. Its k-mesh is 2×2 shifted for structures and 4×4 shifted for energies, which are extrapolated from a Gaussian smearing of 0.2 eV. Each energy had a search for lower electronic states. rev-vdW-DF2's also tested for a magnet, and the other methods have spin only where it found one. Wavenumbers are with the slab held still, so by the reduced mass the stretch of a bond to one of its atoms is too low, by up to about half where that atom is much the lighter. Reactants and products are each at their lowest found, and apart, from runs that aren't among those timed here. Atoms count as bonded within 1.22 times the sum of their covalent radii plus 0.1 Å, and hollows of different stacking aren't told apart.", "search": "The learned potential PET-MAD began 18 scans and 40 guesses with the bonds half made, and refined the lowest, which it also tried at 24 other places. Another learned potential climbed from 32 copies of the lowest tops. DFT tried 4 of the lowest paths, and a lower one may exist. Moves between sites and conformers are taken to be faster than the step. One calculator jumped between all these structures, which is the likely cause of any warning on its trajectory's energy.", "known_errors": ["Against 15 barriers of small molecules on Ru, Rh, Ir and NiAl, derived from measurements (three are those of functionals that match molecular beams, one of them RPBE), the mean absolute error was 0.41 eV (46% of the mean size) in rev-vdW-DF2, 0.50 (55%) in r²SCAN+rVV10, 0.35 (39%) in optB88-vdW and 0.16 (18%) in RPBE. On average rev-vdW-DF2 put the 7 from the gas 0.56 eV (77%) too low, the 5 splittings on the surface 0.29 eV (31%) too low and the 3 recombinations 0.28 eV (22%) too high. In rev-vdW-DF2, 29 differences between them of over 0.2 eV (0.87 on average) were 58% off, and 86% had the right sign. So rev-vdW-DF2 missed our pass mark (0.2 eV and 25%, with differences under 50% off and 85% right in sign). RPBE met it. Trends between faces are barely tested. No measured case had a halogen, a precursor or a large ligand, or was on Mo or a silicide.", "A random 162 steps were searched again on PET-MAD alone, about three times as hard and from another seed. In rev-vdW-DF2 its top was over 0.1 eV lower (about 14% of a typical barrier) in 24, and that much higher in 11. Only 10 of the lower ones were converged saddles that lead to the products, and those were at most 0.5 eV lower.", "As a test of the program alone, VASP made r²SCAN+rVV10 single points on the same structures for 1099 steps of smaller fragments without spin. Its barriers differed from our DFT code's by a mean 0.004 eV (0.6% of their mean size), and by at most 0.03."], "outcome": "The top is a saddle that was converged on DFT's forces, with a negative curvature along its mode. DFT relaxations from its two sides gave the structures before and after it. Those could stop at 0.05 eV/Å, so either may be a shelf and no true minimum.", "top_above_the_reactants_eV": {"rev-vdW-DF2": 1.47, "r²SCAN+rVV10": 1.6, "optB88-vdW": 1.48, "RPBE": 1.18, "range": "0.42 eV, 29% of their mean size (0.13 eV without RPBE)"}, "reaction_energy_eV": {"rev-vdW-DF2": 1.1, "r²SCAN+rVV10": 1.03, "optB88-vdW": 1.19, "RPBE": 0.94, "range": "0.25 eV, 23% of their mean size (0.16 eV without RPBE)", "signs": "agree"}, "rates": {"about": "By transition-state theory, at kT/h over the highest in free energy of the top and the two sides, with no tunnelling, diffusion or count of equivalent paths. Where two fragments meet, a constant is per site, and is to be multiplied by both coverages. The adsorbate's atoms vibrate harmonically on a rigid slab, with imaginary modes and those under 50 cm⁻¹ raised to that, which understates the entropy of what is loosely bound.", "°C": [200, 300, 400], "forward": {"rev-vdW-DF2_zero_point_change_to_the_top_eV": -0.04, "rev-vdW-DF2_prefactor_over_the_top_at_300_°C_per_s": "1.8e+13", "log10_rate_constant_per_s": {"rev-vdW-DF2": [-2.1, 0.6, 2.5], "r²SCAN+rVV10": [-3.5, -0.5, 1.6], "optB88-vdW": [-2.2, 0.5, 2.5], "RPBE": [1.0, 3.2, 4.7], "range": [4.5, 3.7, 3.1], "range_without_RPBE": [1.4, 1.1, 0.9]}}, "backward": {"rev-vdW-DF2_zero_point_change_to_the_top_eV": 0.0, "rev-vdW-DF2_prefactor_over_the_top_at_300_°C_per_s": "2.2e+13", "log10_rate_constant_per_s": {"rev-vdW-DF2": [9.3, 10.1, 10.6], "r²SCAN+rVV10": [7.2, 8.3, 9.1], "optB88-vdW": [10.2, 10.8, 11.2], "RPBE": [10.8, 11.2, 11.6], "range": [3.6, 2.9, 2.5], "range_without_RPBE": [3.0, 2.5, 2.1]}}}, "in_rev-vdW-DF2": {"apart": {"Si(CH3)(OC(CH3)(CHC(CH3)(O)))*": "Si to 3 Cu; O to 1 Cu", "CH3*": "C to 3 Cu", "SiOC(CH3)(CHC(CH3)(O))*": "Si to 3 Cu"}, "along_the_path": {"before": {"eV_against_the_top_on_the_structures_mesh": -1.48, "parting_C1–Si5_Å": 1.89, "bonded": "Si to 3 Cu; O to 1 Cu"}, "top": {"eV_against_the_top_on_the_structures_mesh": 0.0, "parting_C1–Si5_Å": 2.92, "bonded": "C to 1 Cu; Si to 4 Cu"}, "after": {"eV_against_the_top_on_the_structures_mesh": -0.35, "parting_C1–Si5_Å": 4.08, "bonded": "C to 3 Cu; Si to 3 Cu"}}, "at_the_top": {"bonds_to_the_slab_Å": {"C1–Cu(s)": [2.05], "Si5–Cu(s)": [2.2, 2.21, 2.4, 2.65]}, "own_bonds_Å": {"Si5–O6": 1.68, "O6–C7": 1.39, "C7–C8": 1.48, "C7–C12": 1.36, "C12–C14": 1.48, "C14–C15": 1.51, "C14–O19": 1.23}, "bader_charge_e": 0.09, "bader_charges_e": {"C1": -0.26, "Si5": 1.14, "O6": -1.34, "C7": 0.47, "C8": 0.02, "C12": -0.05, "C14": 0.96, "C15": -0.02, "O19": -1.12}, "work_function_eV": {"clean": 5.02, "with_it": 4.61}, "d_band_centre_of_the_bonded_atoms_when_clean_eV": -2.44, "largest_move_of_a_slab_atom_Å": 0.44, "wavenumbers_cm-1": "90i 23 31 53 58 64 74 92 94 98 134 142 182 220 259 267 337 376 393 461 512 567 602 609 656 747 822 840 923 954 990 995 1013 1109 1117 1191 1317 1328 1358 1382 1391 1393 1403 1410 1417 1568 1662 2898 2906 2927 2974 2981 3004 3049 3052 3066 3073", "structure_Å": "C1 0.00 0.00 2.37; H2 0.33 0.93 2.85; H3 -0.82 -0.47 2.92; H4 0.85 -0.70 2.35; Si5 -2.40 1.46 1.55; O6 -2.83 1.38 3.17; C7 -4.18 1.54 3.46; C8 -4.85 0.27 3.84; H9 -4.23 -0.26 4.58; H10 -4.91 -0.38 2.95; H11 -5.86 0.45 4.21; C12 -4.73 2.77 3.33; H13 -4.05 3.60 3.11; C14 -6.15 3.11 3.51; C15 -6.45 4.59 3.60; H16 -5.99 5.02 4.50; H17 -6.01 5.13 2.73; H18 -7.53 4.76 3.62; O19 -7.06 2.28 3.56; Cu(s) -0.56 0.42 0.44; Cu(s) -3.22 0.26 -0.10; Cu(s) -4.29 2.58 0.09; Cu(s) -1.73 2.82 -0.05"}}, "run_times": ["a search for a fragment's poses with the learned potential PET-MAD (83 atoms): 694 s on 16 vCPUs (AMD EPYC).", "a search for a step's saddles with the learned potential PET-MAD (83 atoms): 3,742 s on 16 vCPUs (Intel Xeon).", "rev-vdW-DF2 search for a saddle and its ends in our DFT code, with the learned potential PET-MAD choosing the steps, 2 runs (83 atoms): 628 to 1,380 s each on 16 vCPUs (AMD EPYC).", "rev-vdW-DF2 relaxation of a slab in our DFT code (64 atoms): 33 s on 16 vCPUs (AMD EPYC).", "rev-vdW-DF2 single point on a slab in our DFT code, with a search for lower electronic states, 3 runs (64 to 83 atoms): 22 to 387 s each on 16 vCPUs (AMD EPYC).", "r²SCAN+rVV10 single point on a slab in our DFT code, with a search for lower electronic states, 2 runs (64 to 83 atoms): 210 to 407 s each on 16 vCPUs (AMD EPYC, Intel Xeon).", "optB88-vdW single point on a slab in our DFT code, with a search for lower electronic states, 2 runs (64 to 83 atoms): 73 to 127 s each on 16 vCPUs (Intel Xeon).", "RPBE single point on a slab in our DFT code, with a search for lower electronic states, 2 runs (64 to 83 atoms): 50 to 122 s each on 16 vCPUs (AMD EPYC, Intel Xeon).", "searches for saddles and their ends with a learned potential, and not DFT (83 atoms): 22 s on one shared H100.", "rev-vdW-DF2 force constants of an adsorbate by finite differences in our DFT code, 4 runs (83 atoms): 368 to 1,648 s each on 16 vCPUs (AMD EPYC, Intel Xeon)."]}